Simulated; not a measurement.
{"formula": "Ba2AuGaP", "space_group": "P2_1/m", "property": "Mössbauer parameters", "of": {"nucleus": "197Au"}, "method": {"name": "r²SCAN+rVV10", "program": "dft", "known_error": "Those of linear gold(I) were 11 to 38% too small, and those of square-planar gold(III) up to 1.9 mm/s off, most of all where the measured one is near zero."}, "notes": ["Spin–orbit coupling is left out, which can move the gradients at and beside Au. In our tests it moved some heavy elements' by next to nothing, and Bi's in Bi₂Se₃ by over half.", "The line was fitted to shifts from −1.47 to +2.45 mm/s, so one outside that range may be further off."], "structure": {"cell": {"a": 7.716, "b": 4.803, "c": 8.1, "beta": 94.19}, "sites": [["Ba", "2e", 0.1883, 0.25, 0.4995], ["Ba", "2e", 0.2417, 0.25, 0.9874], ["Au", "2e", 0.5532, 0.25, 0.3092], ["Ga", "2e", 0.5676, 0.25, 0.692], ["P", "2e", 0.8739, 0.25, 0.7647]], "relaxed_in": "r²SCAN+rVV10", "starting_structure": "a calculated one from the Alexandria database"}, "values": {"sites": {"Au": {"isomer_shift_mm_per_s": null, "quadrupole_splitting_mm_per_s": 5.05, "Vzz_1e21_V_per_m2": 43.2, "asymmetry": 0.8, "Vzz_axis": "at 69° to its shortest bond (to Ga)"}}}, "ground_state": {"method": "r²SCAN+rVV10", "program": "dft", "energy_above_hull_meV_per_atom": 57, "magnetic_order": "none"}, "notes_on_the_results": {"notes": ["The parameters are for atoms at rest. Velocities are for the γ ray of 77.3 keV. The splitting has the sign of eQVzz, for the ground level's tabulated quadrupole moment Q of +547 mb (Stone, IAEA, INDC(NDS)-0833, 2021).", "At Au the isomer shift comes out as +5.56 mm/s.", "By Löwdin's projections in the DFT code, Au's d orbitals hold 9.64 electrons, and dxy + dx²−y² − (dxz + dyz)/2 − dz² is −0.05, with z along the axis of Vzz. These counts move charge from anions to cations, so they compare only between sites with like neighbours, and to about 0.03 electron. A positive imbalance makes Vzz more positive, but uneven p orbitals, which aren't counted, often outweigh it.", "The isomer shift is against a source in Pt, from the density at the nucleus by a straight line that is fitted to the measured shifts of 12 sites. It misses those by nearly a fifth of their range, so the shift isn't given as a value."]}, "run_times": {"this_property": ["r²SCAN+rVV10 single point with electric field gradients (10 atoms, 1,320 k-points): 65 s on 16 vCPUs (Intel Xeon).", "r²SCAN+rVV10 single point with electric field gradients on a coarser k-mesh as a check (10 atoms, 630 k-points): 66 s on 4 vCPUs (Intel Xeon).", "r²SCAN+rVV10 single point (10 atoms, 294 k-points): 25 s on 16 vCPUs (AMD EPYC).", "Together these used 28 vCPU-minutes."]}}